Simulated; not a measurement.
{"formula": "HfRhAl5", "space_group": "P4/mmm", "property": "Bader charges", "method": {"name": "r²SCAN, with Bader's analysis of the density", "program": "our DFT code", "known_error": "In our tests on over 100 crystals, our DFT code's and VASP's mean charges of an element differed by 0.01 e in the median, and by about 0.3 e at most, in perchlorates, where our DFT code's match a calculation with all the electrons."}, "notes": ["Sites are numbered by element in the order of the structure's list, and are given only where an element's atoms differ by 0.05 e or more.", "A Bader charge is not an oxidation state: in a salt it's usually smaller, and in an alloy it also counts how the atoms share the space.", "Our own script averages the atoms' charges, and gives any maximum of the density on a bond between two like atoms of a non-metal or metalloid to those atoms.", "Electrons between the atoms, as in an electride, count as an atom's unless the density has a maximum there.", "The values leave out spin–orbit coupling."], "values": {"mean_charges_e": {"Hf": 0.9, "Rh": -4.3, "Al": 0.68}, "charges_of_unlike_sites_e": {"Al1": -0.4, "Al2": 0.95}, "mean_basin_volumes_Å3": {"Hf": 16.5, "Rh": 34.9, "Al": 13.0}}, "structure": {"cell": {"a": 4.17, "c": 6.704}, "sites": [["Hf", "1a", 0, 0, 0], ["Rh", "1b", 0, 0, 0.5], ["Al", "1c", 0.5, 0.5, 0], ["Al", "4i", 0, 0.5, 0.2961]], "relaxed_in": "r²SCAN", "starting_structure": "a calculated one from the Alexandria database"}, "ground_state": {"method": "r²SCAN", "program": "our DFT code", "energy_above_hull_meV_per_atom": 13, "magnetic_order": "none"}, "run_times": {"this_property": ["Our DFT code, r²SCAN single point with Bader charges (7 atoms, 720 k-points): 22 s on 4 vCPUs (AMD EPYC)."]}}